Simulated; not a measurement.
{"film": "amorphous In–Ga–Zn oxide (In:Ga:Zn = 2:3:1)", "defect": "none", "method": "Plane-wave PAW DFT in VASP 6.6.1, with the potentials In_d, Ga_d_GW, Zn, O and H, at 450 eV, in a periodic amorphous cell of about 72 metal atoms, made self-consistent at the one k-point (¼, ¼, ¼). Each run begins with a rough one in PBEsol, which in a charged cell gives a BRMIX warning, as it starts from neutral atoms. Every run is a single point at a structure that r²SCAN relaxed in our DFT code, in a cell that a learned potential had quenched. r²SCAN and LAK are meta-GGAs, and HSE06 is a screened hybrid. A quadrupole coupling, as NMR sees it, is C_Q = eQV_zz/h, where V_zz is the largest principal value in size of the electric field gradient at the nucleus, with the atoms at rest and no spin. η is that tensor's asymmetry, from 0 to 1, and near 1 the sign of C_Q means little. Q is 2.85783 for ²H, −25.58 for ¹⁷O, 772 for ¹¹⁵In, 107 for ⁷¹Ga and 122 for ⁶⁷Zn, in mb (Pyykkö, Mol. Phys. 116, 1328, 2018), the last good to 8%. The cores are frozen, so their polarisation is left out. Semicore r²SCAN frees the s and p shells under the metals' d shells, with their _sv_GW potentials at 520 eV. In, Ga and Zn count as bonded to O within 2.65, 2.35 and 2.5 Å, and to H within 2.45, 2.2 and 2.25, and H to O within 1.3.", "film's_making": "The film is modelled by 8 cubic, periodic and stoichiometric cells of 174 atoms, with no surface and no hydrogen of their own. A learned potential cooled each from a melt, at 10 K/ps from 1,900 to 700 K, at no pressure. r²SCAN relaxed the cells to zero pressure, though a cube keeps a shear stress of about 1 GPa, and aged them: it put a vacancy (neutral, and +2) or a proton at each O, or a hydride beside each metal atom, relaxed, undid that and relaxed again, and kept any form that was over 0.04 eV lower with no O–O or metal–metal bond. A wider search can still find lower ones. A sputtered or ALD film isn't made so, and its structure may differ.", "known_errors": "Against PySCF's r²SCAN with all electrons in 11 small molecules, the gradients at In, Ga and Zn were on average 10 to 12% too small with the usual potentials, and 2 to 4% with semicore ones, which free the next s and p shells. With either they were about 4% too small at O, and 3% too large at H. In four cells of amorphous InGaZnO₄, semicore potentials raised In's by 10%, Ga's by 9% and Zn's by 4%. No value here is corrected for that. In five defects' cells with the usual potentials, a cutoff of 600 eV or four k-points moved an element's in r²SCAN by under 1% on average. No larger cell was tried, and no second code has repeated a film.", "lab_check": "Against seven measured couplings of Zn, Ga and O in crystalline oxides and hydroxides, r²SCAN's median miss was 20%, which misses our bar of 15%, LAK's 20% and HSE06's 18%. r²SCAN's were 20 to 26% too small at three Ga, 43% at the one Zn, and up to 17% too large at three O. With semicore potentials, which we tried afterwards, its median miss was 18%. We found none at In or H, or in a film.", "series": "Quadrupole couplings: perfect cells of amorphous In–Ga–Zn oxide (In:Ga:Zn = 2:3:1)", "cell": {"name": "cell 8", "atoms": "In24 Ga36 Zn12 O102", "side_Å": 12.92, "film's_density_g/cm³": 5.81}, "¹¹⁵In": {"columns": "the atom (and its neighbours), its shortest and longest bonds in Å, C_Q in MHz in r²SCAN, LAK, HSE06 and semicore r²SCAN, and η in r²SCAN", "rows": ["0 (6 O) 2.17 2.28 83 -82 89 97 1.00", "1 (5 O) 2.08 2.16 293 288 307 325 0.51", "2 (6 O) 2.11 2.40 241 238 254 266 0.34", "3 (5 O) 2.09 2.17 123 120 129 139 0.67", "4 (5 O) 2.05 2.23 335 331 352 374 0.46", "5 (5 O) 2.07 2.19 184 181 194 208 0.85", "6 (6 O) 2.09 2.30 -276 -274 -290 -290 0.53", "7 (5 O) 2.01 2.58 -288 -285 -306 -299 0.52", "8 (6 O) 2.09 2.33 125 125 131 133 0.79", "9 (6 O) 2.13 2.37 167 165 176 177 0.48", "10 (6 O) 2.14 2.45 210 206 220 233 0.66", "11 (6 O) 2.11 2.43 -188 -187 -198 -204 0.87", "12 (6 O) 2.01 2.59 -254 -253 -267 -271 0.80", "13 (6 O) 2.10 2.30 -146 -144 -153 -157 0.43", "14 (7 O) 2.12 2.52 145 144 152 148 0.47", "15 (5 O) 2.09 2.24 167 166 175 196 0.32", "16 (5 O) 2.07 2.34 300 297 316 339 0.45", "17 (6 O) 2.10 2.47 226 224 237 258 0.75", "18 (5 O) 2.08 2.31 -182 -181 -194 -206 0.36", "19 (5 O) 2.05 2.52 205 203 216 221 0.60", "20 (5 O) 2.06 2.32 178 176 189 -191 0.93", "21 (6 O) 2.11 2.39 -145 -143 -153 158 0.98", "22 (6 O) 2.08 2.47 -252 -250 -267 -276 0.60", "23 (6 O) 2.04 2.44 -130 -129 -134 -146 0.53"], "mean_size_of_C_Q_MHz": {"all": {"r²SCAN": 202, "LAK": 200, "HSE06": 212, "semicore r²SCAN": 221}, "the 10 with 5 O": {"r²SCAN": 226, "LAK": 223, "HSE06": 238, "semicore r²SCAN": 250}, "the 13 with 6 O": {"r²SCAN": 188, "LAK": 186, "HSE06": 198, "semicore r²SCAN": 205}}}, "⁷¹Ga": {"columns": "the atom (and its neighbours), its shortest and longest bonds in Å, C_Q in MHz in r²SCAN, LAK, HSE06 and semicore r²SCAN, and η in r²SCAN", "rows": ["24 (4 O) 1.83 1.86 10.2 10.2 10.4 11.7 0.55", "25 (4 O) 1.80 1.91 -15.9 -15.9 -16.4 -17.5 0.97", "26 (5 O) 1.89 2.06 -7.1 -7.1 7.4 -7.8 0.98", "27 (4 O) 1.82 1.88 14.8 14.6 15.3 15.9 0.61", "28 (5 O) 1.85 2.12 -14.8 -15.0 -15.4 -16.5 0.59", "29 (5 O) 1.83 2.20 -13.3 13.6 -13.7 -14.3 0.97", "30 (4 O) 1.79 1.89 16.5 16.5 17.2 17.6 0.76", "31 (5 O) 1.89 1.98 21.6 21.9 22.1 23.4 0.43", "32 (5 O) 1.89 2.04 -16.5 -16.6 -17.0 -18.4 0.98", "33 (4 O) 1.82 1.88 -15.4 -15.5 -16.1 -16.5 0.80", "34 (4 O) 1.78 1.86 19.4 19.4 20.1 21.2 0.35", "35 (5 O) 1.84 2.27 17.5 17.7 18.0 18.7 0.29", "36 (5 O) 1.86 1.95 17.0 17.0 17.5 18.2 0.27", "37 (5 O) 1.88 2.01 10.0 10.0 10.3 10.9 0.92", "38 (5 O) 1.85 2.02 -13.4 -13.8 -14.1 -15.0 0.79", "39 (4 O) 1.81 1.87 -11.0 -11.1 -11.5 -11.8 0.21", "40 (4 O) 1.81 1.92 33.6 33.6 34.7 36.6 0.44", "41 (4 O) 1.83 1.88 20.5 20.5 21.1 22.4 0.73", "42 (4 O) 1.81 1.90 -20.1 -20.2 -21.0 -21.8 0.39", "43 (5 O) 1.83 2.10 -25.7 -25.7 -26.7 -28.1 0.56", "44 (5 O) 1.85 2.29 25.9 26.1 26.7 28.3 0.39", "45 (4 O) 1.80 1.90 14.0 13.9 14.4 15.3 0.91", "46 (4 O) 1.79 1.90 -19.6 -19.7 -20.7 -21.6 0.71", "47 (4 O) 1.83 1.88 -7.4 -7.5 -7.5 -8.4 0.86", "48 (5 O) 1.84 2.31 -11.7 -11.9 -12.3 -12.9 0.58", "49 (4 O) 1.79 1.95 -29.9 -30.0 -31.3 -33.0 0.36", "50 (4 O) 1.83 1.91 15.9 16.2 16.5 17.2 0.94", "51 (4 O) 1.86 1.91 -11.2 -11.3 -11.6 -12.1 0.81", "52 (4 O) 1.84 1.91 11.5 11.5 12.0 12.7 0.84", "53 (4 O) 1.82 1.87 16.9 16.7 17.3 18.6 0.71", "54 (5 O) 1.87 2.10 13.9 14.2 14.5 -15.1 0.98", "55 (5 O) 1.86 2.09 -19.8 -19.9 -20.6 -21.2 0.54", "56 (4 O) 1.81 1.92 22.4 22.4 22.9 24.5 0.47", "57 (5 O) 1.86 2.12 22.2 22.4 22.9 24.0 0.78", "58 (4 O) 1.84 1.88 11.4 11.4 11.5 12.5 0.68", "59 (5 O) 1.87 2.11 -17.9 -18.1 -18.4 -19.9 0.51"], "mean_size_of_C_Q_MHz": {"all": {"r²SCAN": 16.8, "LAK": 16.9, "HSE06": 17.4, "semicore r²SCAN": 18.4}, "the 20 with 4 O": {"r²SCAN": 16.9, "LAK": 16.9, "HSE06": 17.5, "semicore r²SCAN": 18.4}, "the 16 with 5 O": {"r²SCAN": 16.8, "LAK": 16.9, "HSE06": 17.4, "semicore r²SCAN": 18.3}}}, "⁶⁷Zn": {"columns": "the atom (and its neighbours), its shortest and longest bonds in Å, C_Q in MHz in r²SCAN, LAK, HSE06 and semicore r²SCAN, and η in r²SCAN", "rows": ["60 (4 O) 1.93 2.06 19.2 19.5 19.5 19.9 0.17", "61 (4 O) 1.90 2.15 31.6 32.1 31.7 33.1 0.70", "62 (4 O) 1.94 2.01 14.9 15.4 15.4 15.9 0.87", "63 (4 O) 1.92 2.11 -23.3 -23.5 -24.8 -25.0 0.73", "64 (5 O) 1.96 2.47 -6.0 -6.2 -6.2 -7.2 0.77", "65 (4 O) 1.89 2.14 26.1 26.8 27.0 27.0 0.69", "66 (4 O) 1.85 2.13 -33.5 -33.7 -34.9 -34.0 0.36", "67 (4 O) 1.88 2.08 23.2 23.6 23.6 23.4 0.57", "68 (4 O) 1.92 2.08 14.4 14.7 14.7 14.2 0.38", "69 (5 O) 1.92 2.27 -9.5 -9.6 -10.0 9.8 0.97", "70 (4 O) 1.87 2.15 34.2 34.7 34.9 34.3 0.53", "71 (4 O) 1.95 2.04 -19.8 -20.0 -20.8 -20.4 0.86"], "mean_size_of_C_Q_MHz": {"all": {"r²SCAN": 21.3, "LAK": 21.7, "HSE06": 21.9, "semicore r²SCAN": 22.0}, "the 10 with 4 O": {"r²SCAN": 24.0, "LAK": 24.4, "HSE06": 24.7, "semicore r²SCAN": 24.7}}}, "¹⁷O": {"columns": "the atom (and its neighbours), its shortest and longest bonds in Å, C_Q in MHz in r²SCAN, LAK, HSE06 and semicore r²SCAN, and η in r²SCAN", "rows": ["72 (In3Zn) 2.06 2.30 -2.43 -2.30 -2.53 -2.43 0.66", "73 (In2Ga) 1.85 2.16 4.81 4.54 5.04 4.82 0.10", "74 (InGaZn) 1.86 2.10 4.64 4.38 4.80 4.63 0.81", "75 (In2GaZn) 1.90 2.47 -3.08 -2.93 -3.18 -3.09 0.82", "76 (In2Ga) 1.81 2.18 5.52 5.11 5.76 5.53 0.31", "77 (In2Ga2) 1.88 2.39 2.91 2.80 2.97 2.92 0.81", "78 (InGa2) 1.85 2.21 4.01 3.84 4.13 4.03 0.85", "79 (In2Ga) 1.92 2.04 5.07 4.67 5.36 5.07 0.42", "80 (Ga3) 1.83 1.95 5.41 5.06 5.61 5.43 0.43", "81 (InGa2) 1.88 2.23 4.84 4.58 5.06 4.86 0.28", "82 (InGa2Zn) 1.91 2.34 -1.93 -1.85 -1.99 -1.93 0.97", "83 (Ga2Zn) 1.87 2.00 5.96 5.72 6.10 5.96 0.58", "84 (In3) 2.05 2.17 5.72 5.27 6.02 5.72 0.23", "85 (In2Ga) 1.79 2.11 5.69 5.25 5.92 5.69 0.63", "86 (Ga3) 1.85 1.94 4.07 3.84 4.24 4.08 0.72", "87 (Ga3) 1.87 1.92 5.54 5.18 5.74 5.56 0.52", "88 (In2GaZn) 1.90 2.40 3.85 3.63 3.98 3.86 0.86", "89 (In2Ga) 1.84 2.13 6.12 5.80 6.33 6.13 0.41", "90 (In2Ga) 1.84 2.17 6.39 6.04 6.61 6.39 0.35", "91 (In3) 2.01 2.16 4.44 4.05 4.71 4.43 0.88", "92 (InGaZn) 1.82 2.08 5.46 5.06 5.67 5.47 0.19", "93 (InGa2Zn) 1.90 2.47 6.05 5.68 6.28 6.06 0.16", "94 (InGa2Zn) 1.89 2.27 3.65 3.47 3.76 3.66 0.73", "95 (In2Zn2) 1.92 2.15 -2.27 -2.21 -2.34 -2.26 0.56", "96 (In2Ga2) 1.82 2.59 -4.15 -3.95 -4.28 -4.17 0.53", "97 (InGaZn) 1.80 2.11 3.54 3.29 3.69 3.54 0.70", "98 (In2Ga) 1.81 2.15 5.27 4.98 5.46 5.28 0.58", "99 (In2Ga) 1.84 2.18 4.80 4.52 4.95 4.80 0.80", "100 (InGaZn) 1.81 2.07 4.32 3.91 4.57 4.33 0.09", "101 (InGa3) 1.81 2.28 -2.16 -2.06 -2.23 -2.17 0.53", "102 (InGa2) 1.91 2.11 4.89 4.69 5.05 4.89 0.21", "103 (InGa2Zn) 1.84 2.29 3.33 3.14 3.49 3.34 0.51", "104 (Ga3) 1.85 1.95 6.36 6.00 6.55 6.38 0.27", "105 (In2GaZn) 1.89 2.43 -1.65 -1.61 -1.73 -1.68 0.57", "106 (InGa2) 1.88 2.15 5.46 5.09 5.67 5.47 0.15", "107 (InGaZn) 1.84 2.19 4.00 3.73 4.18 4.00 0.63", "108 (Ga3) 1.90 1.94 4.82 4.54 5.05 4.84 0.49", "109 (InGa2) 1.82 2.22 6.17 5.67 6.42 6.18 0.34", "110 (Ga2Zn) 1.88 1.98 5.25 4.97 5.37 5.26 0.39", "111 (In3Ga) 1.86 2.32 2.16 2.07 2.21 2.14 0.82", "112 (In2Ga2) 1.89 2.52 3.54 3.35 3.68 3.54 0.57", "113 (InGa2) 1.85 2.22 4.53 4.17 4.79 4.54 0.56", "114 (InGaZn) 1.84 2.12 4.37 4.05 4.59 4.36 0.47", "115 (InGa2) 1.85 2.10 4.91 4.58 5.11 4.91 0.43", "116 (InGa2Zn) 1.88 2.27 4.19 3.93 4.33 4.20 0.68", "117 (In2Ga2) 1.95 2.30 2.38 2.27 2.48 2.37 0.77", "118 (GaZn2) 1.83 1.98 3.67 3.46 3.78 3.66 0.66", "119 (InGaZn) 1.84 2.06 5.63 5.32 5.78 5.62 0.50", "120 (InGa2Zn) 1.87 2.20 3.16 3.08 3.23 3.16 0.55", "121 (In2GaZn) 1.98 2.21 -2.70 -2.60 -2.78 -2.69 0.20", "122 (In3) 2.12 2.16 5.28 4.97 5.49 5.28 0.55", "123 (InGa2) 1.85 2.13 5.24 4.87 5.48 5.26 0.78", "124 (In2GaZn) 1.87 2.23 2.84 2.76 2.91 2.83 0.81", "125 (InGa2) 1.83 2.19 5.22 4.83 5.43 5.23 0.29", "126 (In3Zn) 1.98 2.33 3.09 2.91 3.16 3.07 0.89", "127 (Ga2Zn) 1.83 1.97 5.39 5.06 5.55 5.39 0.20", "128 (InGaZn) 1.84 2.07 5.66 5.26 5.86 5.66 0.77", "129 (In3Ga) 1.98 2.28 -2.58 -2.47 -2.63 -2.57 0.78", "130 (Ga3) 1.83 1.92 5.40 5.08 5.61 5.42 0.22", "131 (InGaZn) 1.78 2.09 4.18 3.84 4.39 4.19 0.46", "132 (InGa2) 1.87 2.14 5.58 5.16 5.86 5.60 0.19", "133 (In2Ga) 2.00 2.09 3.46 3.24 3.60 3.44 0.62", "134 (InGa2) 1.84 2.14 5.42 5.04 5.66 5.43 0.09", "135 (InGa2) 1.83 2.58 4.75 4.54 4.90 4.77 0.65", "136 (InGa2) 1.86 2.12 5.81 5.45 6.04 5.83 0.30", "137 (In2Ga2) 1.94 2.37 1.76 1.69 1.82 1.77 0.58", "138 (Ga2Zn) 1.79 1.95 4.92 4.53 5.14 4.93 0.62", "139 (In3Ga) 1.91 2.44 3.07 2.96 3.15 3.07 0.35", "140 (In2GaZn) 1.86 2.45 -1.19 -1.11 -1.29 -1.20 0.86", "141 (InGaZn) 1.87 2.14 3.23 3.06 3.34 3.23 0.87", "142 (In2Ga2) 1.86 2.47 -3.09 -2.94 -3.19 -3.09 0.55", "143 (InGa2) 1.84 2.20 6.11 5.67 6.36 6.12 0.50", "144 (InGa2Zn) 1.88 2.32 2.35 2.30 2.41 2.37 0.68", "145 (In2Ga) 1.84 2.12 5.07 4.53 5.40 5.07 0.69", "146 (InGaZn2) 1.89 2.15 -2.57 -2.39 -2.74 -2.57 0.64", "147 (In3Ga) 1.90 2.25 2.55 2.44 2.59 2.54 0.42", "148 (Ga3) 1.86 1.90 5.96 5.60 6.15 5.98 0.43", "149 (In2Ga2) 2.01 2.39 2.15 2.05 2.22 2.12 0.92", "150 (InGa3) 1.86 2.31 3.32 3.11 3.49 3.32 0.36", "151 (In2Ga) 1.84 2.16 4.56 4.15 4.85 4.56 0.14", "152 (InGa2) 1.82 2.17 4.73 4.28 5.03 4.75 0.57", "153 (InGa2) 1.80 2.20 5.37 5.00 5.61 5.39 0.51", "154 (In2Zn) 1.98 2.11 5.14 4.78 5.34 5.13 0.94", "155 (Ga3) 1.85 2.02 3.40 3.24 3.50 3.41 0.86", "156 (In2Ga2) 1.84 2.30 3.35 3.21 3.50 3.36 0.94", "157 (In2Ga2) 1.87 2.47 -3.81 -3.66 -3.91 -3.81 0.84", "158 (Ga2Zn) 1.83 2.05 4.24 4.01 4.37 4.25 0.26", "159 (InZn2) 1.90 2.07 5.70 5.38 5.89 5.71 0.61", "160 (InGa2) 1.84 2.09 5.33 5.03 5.46 5.32 0.16", "161 (Ga3) 1.83 1.89 5.81 5.48 6.01 5.84 0.29", "162 (In2GaZn) 1.88 2.31 5.56 5.33 5.73 5.56 0.30", "163 (In2GaZn) 2.06 2.22 -1.72 -1.49 -1.96 -1.73 0.41", "164 (In2Ga) 1.81 2.24 5.29 5.02 5.48 5.30 0.52", "165 (Ga2Zn2) 1.90 2.15 -2.49 -2.30 -2.65 -2.51 1.00", "166 (InGa3) 1.91 2.18 -2.82 -2.75 -2.89 -2.84 0.31", "167 (InGa2) 1.88 2.08 3.44 3.28 3.56 3.44 0.51", "168 (Ga2Zn2) 1.91 2.13 3.63 3.51 3.74 3.64 0.79", "169 (GaZn2) 1.79 2.01 4.98 4.63 5.08 4.97 0.66", "170 (InGaZn) 1.84 2.09 4.87 4.63 5.03 4.86 0.18", "171 (In2Ga) 1.93 2.08 -4.97 -4.79 -5.09 -4.95 0.82", "172 (In2GaZn) 1.83 2.22 2.39 2.33 2.44 2.40 0.92", "173 (InGa2Zn) 1.95 2.21 -2.90 -2.74 -3.07 -2.88 0.38"], "mean_size_of_C_Q_MHz": {"all": {"r²SCAN": 4.23, "LAK": 3.97, "HSE06": 4.39, "semicore r²SCAN": 4.23}, "the 63 with 3 metals": {"r²SCAN": 5.02, "LAK": 4.7, "HSE06": 5.22, "semicore r²SCAN": 5.03}, "the 39 with 4 metals": {"r²SCAN": 2.94, "LAK": 2.8, "HSE06": 3.05, "semicore r²SCAN": 2.95}}}, "run_times": ["r²SCAN ground state, with core levels and field gradients, in VASP (174 atoms): 685 s on 16 vCPUs (Intel Xeon).", "LAK ground state, with core levels and field gradients, in VASP (174 atoms): 746 s on 16 vCPUs (AMD EPYC).", "HSE06 ground state, with core levels and field gradients, in VASP (174 atoms): 3,326 s on 16 vCPUs (AMD EPYC).", "semicore r²SCAN ground state, with core levels and field gradients, in VASP (174 atoms): 3,288 s on 16 vCPUs (AMD EPYC)."]}